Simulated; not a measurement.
{"formula": "Ba4Ti3O10", "space_group": "I4/mmm", "property": "relaxed structure and formation energy", "method": {"name": "r²SCAN", "program": "dft", "known_error": "On oxides and halides in our tests, it missed measured formation enthalpies by 0.07 eV per atom and volumes by 1% on average. Its competing phases and elements may have used any of our builds. Put on one zero, their energies agreed within 0.13 meV per atom in nine of ten, but about one magnetic run in fifty ended in another state."}, "notes": ["A learned potential took the relaxation's first steps, and DFT finished it. No distortion of lower symmetry was looked for, except any that an order of spins or orbitals brings, so the crystal may be unstable against one.", "The hull is built from a list of measured and predicted phases of these elements, in the same method. Most of those were relaxed by a learned potential and then loosely by DFT, which in a few left the potential's cell as it was.", "In our tests the cohesive energies of 22 transition metals missed by 0.4 eV per atom on average, and a compound carries its elements' errors in proportion.", "A label such as Ba1 counts that element's sites, in the structure's order.", "The formation energy is relative to bcc Ba, ω-Ti (lower in r²SCAN than its usual form) and O₂ molecules.", "The gap in r²SCAN is typically 20 to 30% too narrow, by our tests."], "structure": {"cell": {"a": 4.002, "c": 29.332}, "sites": [["Ba", "4e", 0, 0, 0.2987], ["Ba", "4e", 0, 0, 0.4325], ["Ti", "2a", 0, 0, 0], ["Ti", "4e", 0, 0, 0.1373], ["O", "4c", 0, 0.5, 0], ["O", "4e", 0, 0, 0.0679], ["O", "4e", 0, 0, 0.2033], ["O", "8g", 0, 0.5, 0.1369]], "relaxed_in": "r²SCAN", "before_relaxation": {"source": "a guess, made by putting other elements into another crystal's structure, and relaxing or resizing it with learned potentials", "space_group": "I4/mmm", "cell": {"a": 4.007, "c": 29.175}, "sites": [["Ba", "4e", 0, 0, 0.2984], ["Ba", "4e", 0, 0, 0.4323], ["Ti", "2a", 0, 0, 0], ["Ti", "4e", 0, 0, 0.1375], ["O", "4c", 0, 0.5, 0], ["O", "4e", 0, 0, 0.0682], ["O", "4e", 0, 0, 0.2038], ["O", "8g", 0, 0.5, 0.1372]]}}, "values": {"formation_energy_eV_per_atom": -3.351, "energy_above_hull_meV_per_atom": 7, "cohesive_energy_eV_per_atom": 6.33, "band_gap_eV": 2.15, "gap_is_direct": false, "least_direct_gap_eV": 2.29, "density_g_per_cm3": 6.03, "volume_Å3_per_atom": 13.82, "magnetic_order": "none", "dimensions_of_bonding": 3, "is_polar": false, "nearest_neighbours_Å": {"Ti–O": 1.93, "Ba–O": 2.75}, "neighbours": {"Ba1": "9 O (4 at 2.75, 1 at 2.80 and 4 at 2.83 Å)", "Ba2": "12 O (4 at 2.81, 4 at 2.83 and 4 at 2.85 Å) [BaO₁₂ cuboctahedron]", "Ti1 and Ti2": "6 O at 1.93 to 2.04 Å [TiO₆ octahedron]", "O1, O2 and O4": "2 Ti at 1.99 to 2.04 Å (179 to 180° apart) and 4 Ba at 2.75 to 2.85 Å", "O3": "1 Ti at 1.93 Å and 5 Ba (1 at 2.80 and 4 at 2.83 Å)"}, "shortest_distances_of_other_pairs_Å": {"Ba–Ti": 3.4, "Ba–Ba": 3.93}, "lowest_mixture_of_other_formulas": [{"formula": "BaTiO3", "space_group": "R3m", "share_of_atoms": 0.588, "formation_energy_eV_per_atom": -3.408, "structure_is_from": "the Materials Project"}, {"formula": "Ba2TiO4", "space_group": "P2_1/c", "share_of_atoms": 0.412, "formation_energy_eV_per_atom": -3.286, "structure_is_from": "the Materials Project"}], "energy_above_that_mixture_meV_per_atom": 7}, "notes_on_the_results": {"notes": ["Through its 9 O, Ba1 shares faces with 5 Ba and 4 Ti, edges with 4 Ba, and corners with 8 Ba and 1 Ti. Through its 12 O, Ba2 shares faces with 6 Ba and 8 Ti, and corners with 12 Ba. Through its 6 O, Ti1 shares faces with 8 Ba, and corners with 6 Ti (Ti–O–Ti 180°). Through its 6 O, Ti2 shares faces with 8 Ba, and corners with 1 Ba and 5 Ti (Ti–O–Ti 179 to 180°).", "Another structure of this formula, one from the Materials Project in space group Fmm2, lies 4 meV per atom below the crystal, which counts as a tie, and has nearly the same volume.", "The relaxed crystal is itself among the listed phases, one built by analogy with a form of Sr₄Ti₃O₁₀.", "No moments survive from a start with parallel spins.", "The band gap is indirect, from the zone-boundary point k = (0.5, 0.5, 0.5) to Γ. The least direct gap lies at the zone-boundary point k = (0, 0, 1). Here k is in the reciprocal axes of the conventional cell."]}, "run_times": {"relaxation_and_ground_state": ["The learned potential PET-MAD, first guess at the structure, which DFT may not use (17 atoms): 16 s on 4 vCPUs (AMD EPYC).", "r²SCAN single point, 2 runs (17 atoms): 12 s (49 k-points, spin-polarised) and 17 s (243 k-points) on 4 vCPUs (AMD EPYC).", "r²SCAN relaxation (17 atoms, 49 k-points, 5 steps): 13 s on 4 vCPUs (AMD EPYC).", "r²SCAN single point with band energies, 2 runs (17 atoms, 49 k-points): 9 s (bands at 13 k-points) and 14 s (bands at 34 k-points) on 4 vCPUs (AMD EPYC).", "Together these used 5.4 vCPU-minutes."]}}